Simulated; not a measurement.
{"formula": "GdScS2I2", "space_group": "Pmm2", "property": "Mössbauer parameters", "of": {"nucleus": "155Gd"}, "method": {"name": "r²SCAN+rVV10", "program": "dft", "known_error": "In our tests its isomer shifts missed 17 measured ones by 0.02 mm/s on average, of a range of 0.7."}, "notes": ["The parameters are for atoms at rest. Velocities are for the γ ray of 86.5 keV. The coupling is eQVzz, for the ground level's tabulated quadrupole moment Q of +1270 mb (Stone, IAEA, INDC(NDS)-0833, 2021).", "The isomer shift is against a source in SmPd₃, from the density at the nucleus by a straight line that is fitted to the measured shifts of 17 sites. Thirteen of those sites are in closely related silicides, and none is in an oxide. In our tests on three metals, Vzz was 0.4 to 1.6 times the measured one.", "Spin–orbit coupling is left out, which can move the gradients at and beside Gd and I. In our tests it moved some heavy elements' by next to nothing, and Bi's in Bi₂Se₃ by over half.", "The gradients are those of the magnetic state, whose order, uneven filling of the orbitals or slight distortion can give a site a gradient or an asymmetry that the structure's symmetry forbids.", "The remaining notes are on the crystal's structure and ground state.", "The gap in r²SCAN+rVV10 is typically 20 to 30% too narrow, by our tests.", "With spin–orbit coupling a gap in r²SCAN+rVV10 is usually too narrow, so it needn't be nearer the real one than the gap without.", "r²SCAN+rVV10 can choose the wrong magnetic order, or give one to a crystal that really has none."], "values": {"sites": {"Gd": {"isomer_shift_mm_per_s": 0.49, "quadrupole_coupling_mm_per_s": -1.21, "Vzz_1e21_V_per_m2": -2.75, "asymmetry": 0.1, "Vzz_axis": "along b"}}}, "structure": {"cell": {"a": 4.057, "b": 5.223, "c": 9.136}, "sites": [["Gd", "1a", 0, 0, 0], ["Sc", "1d", 0.5, 0.5, 0.2399], ["S", "1b", 0, 0.5, 0.0628], ["S", "1c", 0.5, 0, 0.2033], ["I", "1b", 0, 0.5, 0.4666], ["I", "1c", 0.5, 0, 0.7514]], "relaxed_in": "r²SCAN+rVV10", "starting_structure": "a calculated one from the Open Quantum Materials Database"}, "ground_state": {"method": "r²SCAN+rVV10", "program": "dft", "energy_above_hull_meV_per_atom": 36, "magnetic_order": "antiferromagnetic"}, "notes_on_the_results": {"notes": ["No hyperfine field is given, since in our tests at Eu and Gd its contact part was 3 to 8 times the whole measured field."]}, "run_times": {"this_property": ["r²SCAN+rVV10 single point with electric field gradients (12 atoms, 96 k-points, spin-polarised): 46 s on 16 vCPUs (Intel Xeon)."]}}